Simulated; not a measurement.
{"formula": "N2TeS2", "space_group": "C2/m", "property": "large polarons", "method": {"name": "r²SCAN+rVV10, by Fröhlich's model and Feynman's solution of it, from the band masses, the Born charges and the vibrations at Γ, with the response to a field in r²SCAN", "program": "dft", "known_error": "In our tests on six simple semiconductors and halides, the electrons' coupling lay within 20% of the value that follows from measurements in five (listed by Devreese, arXiv:cond-mat/0004497) and was half of it in CuCl (whose measured phonon we took from memory), and holes, edges of d or f bands and compounds of Pb, Bi or Po weren't tested."}, "notes": ["Spin–orbit coupling is left out. Where an edge is made of the levels of Te, other than s levels, it can change that carrier's mass severalfold, and the other values change with the mass.", "Masses are in electron masses, at the polar phonons' energy from each band edge, and α is the Fröhlich coupling. The model leaves out short-range forces, which can trap a carrier whatever its α.", "Here k is in the reciprocal vectors of the cell that is given.", "The remaining notes are on the crystal's structure and ground state.", "Without spin–orbit coupling, a narrow gap in r²SCAN+rVV10 of a compound of Sb, Te, Hg or Tl can be too wide as well as too narrow."], "caution": "Some of these results are doubtful; see the notes after them.", "values": {"electron_frohlich_coupling": 2.17, "electron_polaron_binding_meV": 49, "electron_polaron_mass_m_e": 0.42, "hole_frohlich_coupling": null, "hole_polaron_binding_meV": null, "hole_polaron_mass_m_e": null, "mean_longitudinal_polar_phonon_meV": 26}, "structure": {"cell": {"a": 6.567, "b": 3.785, "c": 10.066, "beta": 109.91}, "sites": [["N", "4i", 0.4575, 0, 0.5382], ["Te", "2a", 0, 0, 0], ["S", "4i", 0.248, 0, 0.8368]], "relaxed_in": "r²SCAN+rVV10", "starting_structure": "a calculated one from the Alexandria database"}, "ground_state": {"method": "r²SCAN+rVV10", "program": "dft", "energy_above_hull_meV_per_atom": 68, "magnetic_order": "none"}, "notes_on_the_results": {"notes": ["ε∞ is 8.60 and ε₀ is too large to be sure of, and 1/ε∞ − 1/ε₀, as a mean over directions, is 0.126. The longitudinal polar modes that screen most lie between 17 and 33 meV.", "Electrons, at the zone-boundary point k = (0, 0, 0.5): the conductivity mass is 0.24, and α uses ⟨√m⟩² = 0.33. Summed over the polar modes, α is 2.17, and with a mean phonon of 22 meV the length √(ħ/2mω) is 23.0 Å. The polaron is bound by 49.2 meV, and its mass is 0.42. With the band's anisotropy, the coupling is taken to add to the polaron's mass as α = 2.74 would in a round band. By direction and band, the masses run from about 0.16 to 5.0 or more, so one mass stands for them only roughly. At 0.33 Å⁻¹ from this edge the band is still within 0.01 eV of it, where even the heaviest fitted mass would put it 0.08 eV away. So the band is flatter along that way than the model takes it to be, or has another valley there, and these carriers' values are rough.", "Holes, at a point near k = (0.33, 0.1, 0.2): the conductivity mass is 1.0, and α uses ⟨√m⟩² = 1.4. Summed over the polar modes, α is 4.37, and with a mean phonon of 22 meV the length √(ħ/2mω) is 11.0 Å. The polaron is bound by 105 meV, and its mass is 5.1. With the band's anisotropy, the coupling is taken to add to the polaron's mass as α = 5.42 would in a round band. By direction and band, the masses run from about 0.52 to 13 or more, so one mass stands for them only roughly. None of these numbers for the holes counts as a value, since in r²SCAN+rVV10 another valley at a point near k = (0, 0.21, 0.03), or a flat stretch of the band, lies within 0.05 eV of their edge, and the model leaves that out.", "The lowest vibration at Γ, at 20 cm⁻¹, is too near zero to tell whether the crystal would distort.", "With so narrow a calculated gap, ε∞ and a light band's mass can be far off, and the polarons' values with them."]}, "run_times": {"this_property": ["r²SCAN+rVV10 finite-difference Γ-point phonons with their ground state, 2 runs (5 atoms): 30 s (192 k-points) and 62 s (784 k-points) on 16 vCPUs (Intel Xeon).", "r²SCAN DFPT permittivity and Born charges with their ground state (5 atoms, 192 k-points, further k-points of its own for the field's response): 32 s on 16 vCPUs (Intel Xeon).", "r²SCAN+rVV10 single point with band energies, 5 runs (5 atoms, 192 k-points): from 7 s (bands at 1 k-point) to 10 s (bands at 60 k-points) on 4 vCPUs (Intel Xeon), summing to 42 s.", "r²SCAN+rVV10 single point with band energies (5 atoms, 192 k-points, bands at 393 k-points): 4 s on 16 vCPUs (Intel Xeon).", "Together these used 37 vCPU-minutes."]}}